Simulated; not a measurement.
{"formula": "Mn4B2S6O25", "space_group": "P-3", "property": "dielectric response", "method": {"name": "r²SCAN+U (U = 1.7 eV on Mn) finite displacements for the vibrations and the Born charges, by forces and Berry phases, and HSE06 perturbation theory for the electronic permittivity, at 0 K, in its magnetic order", "program": "dft", "known_error": "In our tests of this method on magnetic insulators in which HSE06 gave a value, most of them with a U, the electronic permittivity was typically 5% from the measured one (12 crystals, whose mean errors reached 10%), and the static one typically 7% (15, many measured at room temperature, whose mean errors reached 21%)."}, "notes": ["Perturbation theory here doesn't take r²SCAN with spin, so the electronic permittivity is HSE06's, on the same structure.", "The indices and the reflectance, at normal incidence, hold well below the gap and above the vibrations, and the polarisability is by Clausius and Mossotti's relation. A single permittivity is a mean over directions, and the single index and the reflectance follow from the mean electronic permittivity. The principal indices are listed lowest first, and the birefringence is their spread.", "Tensors have x along a and y in the plane of a and b, and a Born tensor is that of the atom at its site's listed position, with a row for each direction of the field. An element's sites are numbered in the structure's order.", "The listed frequencies are harmonic, at Γ and transverse, with each degenerate set given once. Stability away from Γ wasn't calculated.", "The remaining notes are on the crystal's structure and ground state.", "In our tests on oxides of divalent Mn or Ni, the gap in r²SCAN with a U was mostly too narrow, by up to 1.8 eV.", "r²SCAN+U can choose the wrong magnetic order, or give one to a crystal that really has none."], "structure": {"cell": {"a": 8.132, "c": 7.786}, "sites": [["Mn", "2d", "1/3", "2/3", 0.0441], ["Mn", "2d", "1/3", "2/3", 0.4571], ["B", "2c", 0, 0, 0.1738], ["S", "6g", 0.0387, 0.345, 0.7509], ["O", "1a", 0, 0, 0], ["O", "6g", 0.0605, 0.87, 0.2535], ["O", "6g", 0.1178, 0.6109, 0.2506], ["O", "6g", 0.1502, 0.4146, 0.9082], ["O", "6g", 0.1535, 0.418, 0.5963]], "relaxed_in": "r²SCAN+U (U = 1.7 eV on Mn)", "starting_structure": "a calculated one from the Open Quantum Materials Database"}, "values": {"static_permittivity": 6.5, "electronic_permittivity": 2.59, "ionic_permittivity": 3.91, "refractive_index": 1.61, "principal_refractive_indices": [1.608, 1.611, 1.611], "birefringence": 0.002, "reflectance_below_the_gap": 0.055, "electronic_polarisability_Å3_per_formula_unit": 36.9, "static_permittivity_tensor": [[6.71, 0, 0], [0, 6.71, 0], [0, 0, 6.09]], "electronic_permittivity_tensor": [[2.59, 0, 0], [0, 2.59, 0], [0, 0, 2.59]], "born_charges_e": [{"site": "Mn1", "mean": 2.56, "tensor": [[2.52, 0.18, 0], [-0.18, 2.52, 0], [0, 0, 2.64]]}, {"site": "Mn2", "mean": 2.62, "tensor": [[2.5, 0.19, 0], [-0.19, 2.5, 0], [0, 0, 2.86]]}, {"site": "B", "mean": 2.93, "tensor": [[2.93, 0.61, 0], [-0.61, 2.93, 0], [0, 0, 2.94]]}, {"site": "S", "mean": 3.82, "tensor": [[4.0, -0.44, 0], [0.47, 3.88, -0.06], [0.02, -0.37, 3.58]]}, {"site": "O1", "mean": -1.76, "tensor": [[-1.05, -0.13, 0], [0.13, -1.05, 0], [0, 0, -3.17]]}, {"site": "O2", "mean": -1.66, "tensor": [[-1.26, 0.61, -0.21], [0.62, -2.75, 0.33], [-0.25, 0.41, -0.96]]}, {"site": "O3", "mean": -1.63, "tensor": [[-2.7, 0.14, -0.01], [0.06, -0.92, 0.02], [-0.05, 0.04, -1.28]]}, {"site": "O4", "mean": -1.46, "tensor": [[-1.17, -0.27, -0.51], [-0.39, -1.43, -0.66], [-0.48, -0.5, -1.77]]}, {"site": "O5", "mean": -1.48, "tensor": [[-1.19, -0.29, 0.51], [-0.4, -1.4, 0.72], [0.51, 0.65, -1.85]]}], "infrared_active_frequencies_cm-1": [72, 101, 132, 154, 157, 161, 188, 194, 201, 207, 213, 273, 292, 302, 358, 423, 438, 461, 494, 546, 562, 600, 609, 618, 651, 751, 813, 978, 1034, 1058, 1060, 1151, 1203, 1224, 1235, 1421], "permittivity_that_each_adds": [0.01, 0.01, 0.36, 0.11, 0.01, 0.3, 0.03, 0.68, 0.48, 0.03, 0.41, 0.01, 0.01, 0.19, 0.0, 0.07, 0.02, 0.0, 0.08, 0.21, 0.0, 0.01, 0.05, 0.04, 0.02, 0.02, 0.22, 0.14, 0.02, 0.08, 0.01, 0.15, 0.0, 0.1, 0.03, 0.02], "other_optical_frequencies_cm-1": [75, 82, 105, 127, 131, 137, 141, 168, 193, 204, 205, 254, 278, 281, 323, 329, 444, 460, 485, 496, 559, 606, 609, 629, 646, 670, 815, 984, 1023, 1051, 1123, 1145, 1172, 1192, 1196, 1285], "highest_polar_longitudinal_frequency_cm-1": 1455}, "ground_state": {"method": "r²SCAN+U", "program": "dft", "energy_above_hull_meV_per_atom": 0, "magnetic_order": "ferrimagnetic"}, "notes_on_the_results": {"notes": ["Of the 3.91 that the ions add to the mean permittivity, 0.68 comes from the vibration at 194 cm⁻¹ (kinetic energy 53% O and 42% Mn), 0.48 from that at 201 cm⁻¹ (48% O and 44% Mn) and 0.41 from that at 213 cm⁻¹ (56% O and 40% Mn). The lowest vibration that adds 0.1 or more is at 132 cm⁻¹ (79% O and 19% Mn), and adds 0.36. The polar vibrations' mean frequency, weighted by what each adds and taken over inverse squares, is 217 cm⁻¹.", "The lowest optical vibration's kinetic energy is 71% O and 20% S, and the highest one's 66% O and 29% B.", "The structure's symmetry forbids piezoelectricity.", "For comparison, the crystal was relaxed again and calculated wholly in PBEsol, with a U of 3.9 eV on Mn. Its volume there is 1.1% larger. Its gap on the k-mesh is then 5.05 eV. That gives a mean electronic permittivity of 2.78 and a static one of 6.97, with the lowest vibration at 67 cm⁻¹. That relaxation, and any run in PBEsol with phonons or Berry phases, count in this record's times, but not in its values.", "The remaining notes are on the crystal's structure and ground state.", "Its opposed Mn moments are equal, as in an antiferromagnet, and it counts as ferrimagnetic only because no symmetry relates their sites."]}, "run_times": {"this_property": ["r²SCAN+U finite-difference Γ-point phonons with their ground state (37 atoms, 3×3×3 k-mesh, spin-polarised): 10 min on 16 vCPUs (AMD EPYC).", "r²SCAN+U single point with Berry-phase polarisation, 38 runs (37 atoms, 3×3×3 k-mesh, spin-polarised): 11 to 28 s each on 16 vCPUs (AMD EPYC), summing to 14 min.", "HSE06 single point (37 atoms, 9 k-points, spin-polarised): 35 s on 16 vCPUs (AMD EPYC).", "HSE06 DFPT permittivity and Born charges with their ground state (37 atoms, 9 k-points, further k-points of its own for the field's response, spin-polarised): 4.2 min on 32 vCPUs (AMD EPYC).", "PBEsol+U single point (37 atoms, 3×3×3 k-mesh, spin-polarised): 18 s on 4 vCPUs (AMD EPYC).", "PBEsol+U single point (37 atoms, 96 k-points, spin-polarised): 15 s on 16 vCPUs (AMD EPYC).", "PBEsol+U relaxation (37 atoms, 3×3×3 k-mesh, spin-polarised, 6 steps): 21 s on 16 vCPUs (AMD EPYC).", "PBEsol+U single point with band energies, 2 runs (37 atoms, 96 k-points, spin-polarised): 37 s (bands at 35 k-points) and 41 s (bands at 50 k-points) on 16 vCPUs (AMD EPYC).", "PBEsol+U DFPT Γ-point phonons, permittivity and Born charges with their ground state (37 atoms, 3×3×3 k-mesh, further k-points of its own for the field's response, spin-polarised): 2.6 min on 16 vCPUs (AMD EPYC).", "Together these used 10 vCPU-hours."]}}